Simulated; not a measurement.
{"formula": "Li2TiF6", "space_group": "P4_2/mnm", "property": "orbital make-up of the electronic states", "method": {"name": "r²SCAN, with Löwdin's projections of the states", "program": "our DFT code", "known_error": "In our tests on 61 crystals, our DFT code and VASP agreed within 0.05 eV on a centre and 1 point on a share nine times in ten, but another choice of orbitals often changes a share by 10 to 60% of itself, and typically moves a centre by 0.1 eV, or by 0.3 for an early metal's d and 0.7 for a metal's p."}, "notes": ["Our DFT code projects the states on free atoms' orbitals, made orthogonal by Löwdin's method, and our own script averages over energy, so counts and shares are approximate.", "A shell's centre is the mean energy of the middle 80% of its filled states, over all its element's atoms, and its marks are the means around their 10% and 90% points. Its count includes its share of the bonds, so a formally empty shell has one too.", "What a shell has below the lowest energy that is counted, as in the 2s bands of N, O and F, is left out, so its count can be short.", "Energies are from the valence-band top, and states are counted down to −12 eV. A shell may have gaps between its marks, so its centre is a mean and needn't be a level. Weight in a distant band can pull a mark far out, and the centre too.", "The shares of the highest filled and the lowest empty state are means over any states that are degenerate with them. Those within 0.3 eV can differ, since a flatter band nearby can outweigh that state.", "The rest of the states lies in shells that aren't named, such as most elements' outer s, or in no orbital, as between the atoms. Most metals' empty p shells aren't projected on, so their neighbours' counts and shares take in part of that weight.", "The remaining notes are on the crystal's structure and ground state.", "The gap of a halide in r²SCAN is typically 25 to 35% too narrow, by our tests."], "structure": {"cell": {"a": 4.623, "c": 8.876}, "sites": [["Li", "4e", 0, 0, 0.3384], ["Ti", "2a", 0, 0, 0], ["F", "4f", 0.2874, 0.2874, 0], ["F", "8j", 0.3056, 0.3056, 0.3452]], "relaxed_in": "r²SCAN", "starting_structure": "a measured one from the Crystallography Open Database"}, "values": {"filled_shells": {"Ti 3d": {"electrons_per_atom": 1.7, "centre_eV": -2.83, "lower_mark_eV": -3.4, "upper_mark_eV": -1.8}, "F 2p": {"electrons_per_atom": 5.6, "centre_eV": -1.61, "lower_mark_eV": -3.1, "upper_mark_eV": -0.5}}, "shares_within_0.3_eV_of_the_valence_band_top_percent": {"F 2p": 100}, "shares_within_0.3_eV_of_the_conduction_band_bottom_percent": {"Ti 3d": 82, "F 2p": 15, "the rest": 3}, "shares_of_the_highest_filled_state_percent": {"F 2p": 100}, "shares_of_the_lowest_empty_state_percent": {"Ti 3d": 84, "F 2p": 13, "the rest": 3}}, "ground_state": {"method": "r²SCAN", "program": "our DFT code", "energy_above_hull_meV_per_atom": 0, "magnetic_order": "none"}, "run_times": {"this_property": ["Our DFT code, r²SCAN single point with density of states (18 atoms, 108 k-points, 1,008-point k-mesh for the density of states): 12 s on 16 vCPUs (AMD EPYC)."]}}